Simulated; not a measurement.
{"formula": "BaAg2O3", "space_group": "Pmmn", "property": "plasma frequency and Fermi velocity", "method": {"name": "r²SCAN", "program": "The DFT code and BoltzTraP2 26.3.1", "known_error": "In our tests on 28 metals, its plasma frequencies missed the measured ones by 13% in the median and were mostly too high, most of all in the magnets Fe and FeSn, at 1.7 and 2.6 times the measured."}, "notes": ["BoltzTraP2 interpolated the bands from 468 irreducible k-points. The sums over the Fermi surface are at 300 K, without spin–orbit coupling. The plasma frequency is Drude's, unscreened. All electrons are taken to have one mean free path λ, which isn't calculated. Correlations that make electrons heavier are left out."], "caution": "Some of these results are doubtful; see the notes after them.", "values": {"plasma_frequency_eV": 3.72, "rms_fermi_velocity_1e5_m_per_s": 6.03, "resistivity_times_mean_free_path_1e-16_ohm_m2": 22.4, "lowest_plasma_frequency_eV": 0.29, "highest_plasma_frequency_eV": 6.4, "resistivity_times_mean_free_path_along_best_axis_1e-16_ohm_m2": 7.6, "resistivity_times_mean_free_path_along_worst_axis_1e-16_ohm_m2": null}, "structure": {"origin_choice": 2, "cell": {"a": 4.383, "b": 12.164, "c": 3.841}, "sites": [["Ag", "4e", 0.25, 0.5846, 0.0676], ["Ba", "2a", 0.25, 0.25, 0.4161], ["O", "2b", 0.25, 0.75, 0.2016], ["O", "4e", 0.25, 0.0831, 0.9424]], "relaxed_in": "r²SCAN", "starting_structure": "a calculated one from the Alexandria database"}, "ground_state": {"method": "r²SCAN", "program": "dft", "energy_above_hull_meV_per_atom": 74, "magnetic_order": "none"}, "notes_on_the_results": {"notes": ["The plasma frequency is 6.40 eV along a, 0.76 along b and 0.29 along c, with a root mean square of 3.72. On their own k-mesh, these sums have 0.25 states per eV and atom at the Fermi level.", "The resistivity times λ is 7.60 × 10⁻¹⁶ Ω m² along a, 499 along b and 3900 along c, with a harmonic mean of 22.4. A product of over 999 isn't given as a value, since it is only rough, and the k-mesh's noise can make it far too low.", "Its free electrons move almost only along one direction. Such a metal often opens a gap by a Peierls distortion, which needs a larger cell or less symmetry than the relaxation allows.", "The remaining notes are on the crystal's structure and ground state.", "The crystal's relaxation moved far from the starting structure.", "By the formula's charges, there are holes on its Ag or its anions, which r²SCAN may spread too far. So the real crystal may have moments or a gap, as most other salts with such holes do in our calculations."]}, "run_times": {"this_property": ["r²SCAN single point with band energies, 5 runs (12 atoms, 240 k-points): from 11 s (bands at 180 k-points) to 19 s (bands at 320 k-points) on 16 vCPUs (AMD EPYC), summing to 79 s.", "BoltzTraP2, band interpolation and Boltzmann transport, 3 runs (12 atoms, 4 bands): from 3 s (80 irreducible k-points) to 4 s (468 irreducible k-points) on 4 vCPUs (AMD EPYC), summing to 10 s.", "Together these used 22 vCPU-minutes."]}}